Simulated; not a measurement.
{"formula": "CrSnSeF2", "space_group": "P4/mmm", "property": "magnetic ground state among collinear orders", "method": {"name": "r²SCAN", "program": "dft", "known_error": "On oxides and halides that come out as metals without a U in our tests, it told rightly whether a magnet has a net moment or is an antiferromagnet in 25 of 44, and gave moments to 32 of 38 that have no magnetic order. Its competing phases and elements may have used any of our builds. Put on one zero, their energies agreed within 0.13 meV per atom in nine of ten, but about one magnetic run in fifty ended in another state."}, "notes": ["The moments are spins alone, and a site's is that within a sphere whose radius is about 0.4 of its atom's shortest bond.", "The values with spin–orbit coupling rest on a further run, with no atom moved and the spins started along c. All the others leave it out.", "The polarisation is averaged over about 0.1 eV.", "Moments that are too large can reverse the polarisation's sign, as they do in iron.", "In our tests r²SCAN made most magnetic metals' net moments too large, a few by over half. A weak moment can be several times too large, and even a large one may not be real.", "Without a U, r²SCAN can turn an insulating oxide or halide with moments into a metal."], "caution": "Some of these results are doubtful; see the notes after them.", "values": {"magnetic_order": "ferromagnetic", "kind_of_order_is_decided_in_this_method": true, "net_moment_μB_per_formula_unit": 4.0, "magnetisation_T": 0.51, "site_moments_μB": {"Cr": 3.05, "Sn": 0.08, "F": 0.03}, "spin_polarisation_at_fermi_level_percent": 94, "with_spin_orbit": {"sizes_of_spin_moments_μB": {"Cr": 3.05}, "net_spin_moment_μB_per_formula_unit": 4.0}, "without_it_on_the_same_k_points": {"sizes_of_spin_moments_μB": {"Cr": 3.05}, "net_spin_moment_μB_per_formula_unit": 4.0}, "list_of_orders": [{"order": "parallel spins", "energy_meV_per_magnetic_atom": 0}, {"order": "spins opposed in 1/4 of the Cr–Cr pairs at 4.07 Å and none at 5.46 Å", "energy_meV_per_magnetic_atom": 20}, {"order": "spins opposed in half of the Cr–Cr pairs at 4.07 Å and none at 5.46 Å", "energy_meV_per_magnetic_atom": 30}, {"order": "spins opposed in all of the Cr–Cr pairs at 4.07 Å and none at 5.46 Å", "energy_meV_per_magnetic_atom": 42}, {"order": "spins opposed in all of the Cr–Cr pairs at 4.07 Å and all at 5.46 Å", "energy_meV_per_magnetic_atom": 88}]}, "structure": {"cell": {"a": 4.074, "c": 5.457}, "sites": [["Cr", "1a", 0, 0, 0], ["Sn", "1d", 0.5, 0.5, 0.5], ["Se", "1b", 0, 0, 0.5], ["F", "2f", 0, 0.5, 0]], "relaxed_in": "r²SCAN", "starting_structure": "a calculated one from the Alexandria database"}, "ground_state": {"method": "r²SCAN", "program": "dft", "energy_above_hull_meV_per_atom": 237}, "notes_on_the_results": {"notes": ["By their coarse meshes of k-points, the list's energies can be several meV off.", "The pairs that Se or F bridges at over 140° are Cr–F–Cr at 4.07 Å (180°); and Cr–Se–Cr at 5.46 Å (180°).", "This is the lowest state found from 11 collinear starts. The list's distances and energies, per Cr, are from rougher runs with fewer k-points, on the structure relaxed from parallel spins. With the two compared states relaxed and with the full k-points, the best other state of short period (spins opposed in half of the pairs at 4.07 Å and none at 5.46 Å) lies 26 meV per Cr higher. An order that turns over less often, as with two layers up and two down, or unevenly, as with one spin in four, lies closer to parallel spins, at +21 meV per Cr with the full k-points, but isn't counted as the best other state. The list leaves out further states, from +86 up.", "The Cr ions lie on a symmetry axis and, by a rough count from the net moment, may have their d level partly filled, and no run started from a Jahn–Teller distortion that alternates from ion to ion. So r²SCAN could have missed a gap that needs such a distortion, or an order of the orbitals or charges.", "The minority spin has a gap of 0.11 eV, with the Fermi level within 0.05 eV of its lower edge."]}}